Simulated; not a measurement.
{"formula": "Mg2VO4", "space_group": "I4_1/amd", "property": "magnetic ground state among collinear orders", "method": {"name": "r²SCAN+U (U = 1 eV on V)", "program": "dft", "known_error": "On oxides and halides with a U in our tests, it told rightly whether a magnet has a net moment or is an antiferromagnet in 158 of 184, missed measured ordered moments by 0.3 μB on average, and gave an order to 10 of 11 that really have none."}, "notes": ["The moments are spins alone, and a site's is that within a sphere whose radius is about 0.4 of its atom's shortest bond.", "A real form can lie above another if it is made at high pressure or temperature. DFT can also misrank two forms, as r²SCAN puts rutile above anatase, and hcp Co above bcc.", "A U can give moments to a compound with one d electron that really has none, as it does the metal SrVO₃, and VO₂, whose ions really pair."], "caution": "Some of these results are doubtful; see the notes after them.", "values": {"magnetic_order": "ferromagnetic", "kind_of_order_is_decided_in_this_method": false, "net_moment_μB_per_formula_unit": 1.0, "magnetisation_T": 0.16, "site_moments_μB": {"V": 0.76}, "list_of_orders": [{"order": "parallel spins", "energy_meV_per_magnetic_atom": 0}, {"order": "spins opposed in 1/4 of the V–V pairs at 3.61 Å and half at 5.84 Å", "energy_meV_per_magnetic_atom": 0.3}, {"order": "spins opposed in all of the V–V pairs at 3.61 Å and none at 5.84 Å", "energy_meV_per_magnetic_atom": 0.4}, {"order": "spins opposed in half of the V–V pairs at 3.61 Å and all at 5.84 Å", "energy_meV_per_magnetic_atom": 0.4}]}, "structure": {"origin_choice": 2, "cell": {"a": 5.84, "c": 8.467}, "sites": [["Mg", "8c", 0, 0, 0], ["V", "4b", 0, 0.25, 0.375], ["O", "16h", 0, 0.0018, 0.2454]], "relaxed_in": "r²SCAN+U (U = 1 eV on V)", "starting_structure": "a calculated one from the Materials Project"}, "ground_state": {"method": "r²SCAN+U", "program": "dft", "energy_above_hull_meV_per_atom": 43}, "notes_on_the_results": {"notes": ["By their coarse meshes of k-points, the list's energies can be several meV off.", "The lowest orders that were compared lie within 1 meV per magnetic atom of each other, so in this method the crystal would order only below about 10 K, if at all, unless other pairs of spins couple more strongly.", "Another structure of this formula, one built by analogy in space group Imma, lies 29 meV per atom below the crystal.", "The magnetic order is undecided, since the lowest states are too close to rank with confidence. One of them has opposed spins and no net moment, and the values are for another.", "This is the lowest state found from seven collinear starts. The list's distances and energies, per V, are from rougher runs with fewer k-points, on the structure relaxed from parallel spins. The gap depends on the order: in r²SCAN+U and on the same k-points, another state, with opposed spins and no net moment, has a gap that is 0.11 eV wider. In the rougher runs, an opposed order at +0.4 meV per V has a gap in r²SCAN+U that is 0.20 eV wider than parallel spins'. The list leaves out further states, from +0.5 up.", "The electrons with a U may settle in several states, and this is the lowest that a search found in this cell."]}}